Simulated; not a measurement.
{"case": "Sb in place of N at the interface of In₀.₂₅Ga₀.₇₅N on GaN(0001)", "method": "The results below are calculated by density functional theory, and not measured. Each follows the name of its functional. The learned potential PET-MAD relaxed 95 starting structures. From its lowest, r²SCAN in our DFT code (PAW, 500 eV, Gaussian smearing of 0.1 eV) relaxed 9 to 0.02 eV/Å on a shifted 4×4 k-mesh, and gave the listed sites' values on 8×8. The cell keeps the clean superlattice's size. HSE06, also in our DFT code, ran on the whole cell at r²SCAN's structures. Its value is its difference from r²SCAN on 4×4, added to r²SCAN's. Taking that on 3×3 instead moves the energies and shifts that are given by up to 0.01 eV. Band edges are the bulk crystal's in the same functional, placed in the cell by the potential at its atoms. For the lower density, only each region's lowest site, and any undistorted rival of a distorted one, were relaxed again by r²SCAN in a wider cell, with spin where they had it and values on 3×3. The meshes leave a change of under about 0.03 eV between the densities unresolved. A site has spin only where a moment is given. Nothing has spin–orbit coupling.", "check_against_measurements": "Eight partition energies, of B, P and As between Si or Ge and SiGe and of Be and Zn at junctions on GaAs and InP, were compared with values worked out from measured concentrations, after scaling to the measured alloy where that differed. r²SCAN had the preferred side right in all eight and missed them by 0.05 eV (root mean square), and HSE06 by 0.07 eV, against 0.12 eV for guessing no preference. Arsenic was tested only against Ge, and the values on Si are means over two ordered alloys, of which that with 25% Ge gave P no preference. No measurement tested the segregation energies to the interface itself, the shifts, the offsets, any interstitial, any other dopant or host, or any other sort of junction.", "numerical_checks": "In 13 cases at such junctions, r²SCAN single points in VASP came within 0.02 eV of our DFT code's for one segregation energy each and any shift, and a finer k-mesh moved those by up to 0.02 eV. A longer search found no lower site for that energy. In eight more, with Li, Na, Cu, Br, Tl, Pb, Sc and Cd, r²SCAN in VASP came within 0.03 eV.", "limits": "This is one ordered interface at 0 K, with one dopant atom in each cell. It has no steps, dislocations, vacancies, clusters or second phases, which can dominate a real sample, and nothing tests whether so much of the dopant would dissolve.", "interface": "Calculated figures here are r²SCAN's, unless another method is named. The cell is a coherent (0001) superlattice of 23 Å of GaN and 24 Å of In₀.₂₅Ga₀.₇₅N, in the wurtzite structure, at r²SCAN's lattice constant of GaN (a = 3.183 Å). The In₀.₂₅Ga₀.₇₅N is compressed by 2.8% in the plane. The In₀.₂₅Ga₀.₇₅N is an ordered stand-in for the random alloy, in which every N has one In and three Ga neighbours. The two interfaces have opposite polarisation charges, and the doped one, in the cell's middle, has the In₀.₂₅Ga₀.₇₅N on the Ga-polar face. In the clean cell no carriers screen those charges, so an electron's energy changes by +0.24 eV/nm upwards through the GaN and by −0.24 through the In₀.₂₅Ga₀.₇₅N. These fields depend on the layers' thicknesses, and a dopant's carriers can screen them. The atoms and the period were relaxed in r²SCAN from the ideal lattice's sites. No intermixed or stepped interface was tried, and there are no dislocations.", "definitions": "The segregation energy is that of the cell with Sb on the lowest site found at the interface, less that with it on the lowest found in one side's interior, both in place of N. It is negative where the dopant prefers the interface, which reaches from about 4.4 Å under the boundary to 2.7 Å over it. The boundary is the height at which GaN, below, meets In₀.₂₅Ga₀.₇₅N. The energies in sites count from that lowest site at the interface. Every cell is neutral and has one dopant, so in an interior too the dopants form a sheet. Its carriers can pass to the other side, 1 to 2 nm away, so that reference isn't a bulk crystal's at a set Fermi level. The shift is the rise that the dopant gives to the bands of In₀.₂₅Ga₀.₇₅N against those of GaN, from the electrostatic potential at each side's deep atoms, followed along its slope to the boundary. Only one of the cell's two interfaces is doped. An offset is the edge of In₀.₂₅Ga₀.₇₅N less that of GaN. It wasn't tried in place of Ga or In or as an interstitial, where it may lie lower.", "warnings": ["Some of these results are doubtful; see the notes after them."], "dopant_density_in_1e14_per_cm2": 2.85, "segregation_energy_eV": {"from the interior of GaN": {"r2SCAN": -0.64, "HSE06": -0.63}, "from the interior of In₀.₂₅Ga₀.₇₅N": {"r2SCAN": -0.14, "HSE06": -0.12}}, "band_offset_shift_eV": {"r2SCAN": null, "HSE06": null}, "lowest_site_at_the_interface": {"relaxed_in": "r2SCAN", "place": "the first atomic layer of In₀.₂₅Ga₀.₇₅N", "sort": "in place of N", "height_over_the_boundary_A": 0.8, "neighbours": "4 Ga at 2.32 to 2.38 Å", "replaces_atom": 75}, "partition_energy_eV": {"inside In₀.₂₅Ga₀.₇₅N less inside GaN": {"r2SCAN": -0.5, "HSE06": -0.51}}, "band_offsets_eV": {"r2SCAN": {"clean": {"valence": 0.21, "conduction": -0.57}}, "HSE06": {"clean": {"valence": 0.21, "conduction": -0.6}}}, "at_a_lower_density_in_r2SCAN": {"dopant_density_in_1e14_per_cm2": 0.71, "segregation_energy_eV": {"from the interior of GaN": -0.84, "from the interior of In₀.₂₅Ga₀.₇₅N": 0.0}, "band_offset_shift_eV": null, "neighbours_at_the_interface": "4 Ga at 2.39 to 2.41 Å"}, "sites": [{"relaxed_in": "r2SCAN", "place": "the interior of GaN", "sort": "in place of N", "height_over_the_boundary_A": -12.2, "neighbours": "4 Ga at 2.32 to 2.36 Å", "replaces_atom": 33, "counts_as_the_interface": false, "energy_eV": {"r2SCAN": 0.64, "HSE06": 0.63}}, {"relaxed_in": "r2SCAN", "place": "the sixth atomic layer of GaN", "sort": "in place of N", "height_over_the_boundary_A": -7.0, "neighbours": "4 Ga at 2.32 to 2.36 Å", "replaces_atom": 51, "counts_as_the_interface": false, "energy_eV": {"r2SCAN": 0.63}}, {"relaxed_in": "r2SCAN", "place": "the fourth atomic layer of GaN", "sort": "in place of N", "height_over_the_boundary_A": -4.4, "neighbours": "4 Ga at 2.32 to 2.36 Å", "replaces_atom": 57, "counts_as_the_interface": true, "energy_eV": {"r2SCAN": 0.6}, "band_offset_shift_eV": {"r2SCAN": null}}, {"relaxed_in": "r2SCAN", "place": "the second atomic layer of GaN", "sort": "in place of N", "height_over_the_boundary_A": -1.8, "neighbours": "4 Ga at 2.32 to 2.36 Å", "replaces_atom": 65, "counts_as_the_interface": true, "energy_eV": {"r2SCAN": 0.64}, "band_offset_shift_eV": {"r2SCAN": null}}, {"relaxed_in": "r2SCAN", "place": "the second atomic layer of GaN", "sort": "in place of N", "height_over_the_boundary_A": -1.8, "neighbours": "4 Ga at 2.32 to 2.37 Å", "replaces_atom": 67, "counts_as_the_interface": true, "energy_eV": {"r2SCAN": 0.48}, "band_offset_shift_eV": {"r2SCAN": null}}, {"relaxed_in": "r2SCAN", "place": "the first atomic layer of In₀.₂₅Ga₀.₇₅N", "sort": "in place of N", "height_over_the_boundary_A": 0.8, "neighbours": "4 Ga at 2.32 to 2.38 Å", "replaces_atom": 75, "counts_as_the_interface": true, "energy_eV": {"r2SCAN": 0.0, "HSE06": 0.0}, "band_offset_shift_eV": {"r2SCAN": null, "HSE06": null}}, {"relaxed_in": "r2SCAN", "place": "the interior of In₀.₂₅Ga₀.₇₅N", "sort": "in place of N", "height_over_the_boundary_A": 11.6, "neighbours": "3 Ga at 2.33 Å and 1 In at 2.53 Å", "replaces_atom": 107, "counts_as_the_interface": false, "energy_eV": {"r2SCAN": 0.14, "HSE06": 0.12}}], "change_in_an_electrons_potential_energy": {"about": "In r²SCAN, with the dopant on that lowest site: the median over the other atoms in slices of 4 Å, against the deep atoms of GaN.", "height_over_the_boundary_A": [-22, -18, -14, -10, -6, -2, 2, 6, 10, 14, 18, 22], "eV": [0.08, 0.05, 0.02, -0.01, -0.05, -0.08, -0.16, -0.07, -0.01, 0.07, 0.1, 0.1]}, "why_null": ["For r²SCAN's shift, HSE06's shift, the lower density's shift and a shift in sites: the doped cell has a partly filled band or bent bands, so that the shift depends on where it's read."], "structures": {"about": "Cartesian positions in Å, both relaxed in r²SCAN. The doped one has the lowest site at the interface, and began from PET-MAD's relaxed structure. Atoms count from 1.", "cell": [[6.3656, 0.0, 0.0], [-3.1828, 5.5127, 0.0], [0.0, 0.0, 47.6252]], "boundary_z": 23.07, "clean": ["N 0.000 1.827 0.677", "N -1.602 4.600 0.676", "N 3.183 1.838 0.812", "N 1.601 4.600 0.677", "Ga 1.579 0.912 1.369", "Ga 4.786 0.912 1.369", "Ga 0.000 3.675 1.312", "Ga 3.182 3.690 1.369", "N 1.584 0.915 3.312", "N 4.781 0.915 3.312", "N 0.000 3.676 3.276", "N 3.182 3.684 3.312", "Ga 0.000 1.843 3.950", "Ga -1.588 4.592 3.950", "Ga 3.183 1.838 3.939", "Ga 1.587 4.592 3.950", "N 0.000 1.841 5.897", "N -1.589 4.593 5.897", "N 3.182 1.838 5.890", "N 1.588 4.593 5.897", "Ga 1.592 0.920 6.538", "Ga 4.773 0.920 6.538", "Ga -0.001 3.676 6.546", "Ga 3.182 3.675 6.538", "N 1.591 0.919 8.487", "N 4.774 0.919 8.487", "N -0.001 3.676 8.492", "N 3.182 3.676 8.487", "Ga 0.000 1.838 9.133", "Ga -1.593 4.595 9.133", "Ga 3.182 1.838 9.132", "Ga 1.591 4.595 9.133", "N -0.001 1.838 11.081", "N -1.592 4.595 11.081", "N 3.182 1.838 11.080", "N 1.591 4.595 11.081", "Ga 1.591 0.919 11.726", "Ga 4.773 0.919 11.726", "Ga -0.001 3.676 11.726", "Ga 3.182 3.675 11.726", "N 1.591 0.919 13.674", "N 4.773 0.919 13.674", "N -0.001 3.676 13.675", "N 3.182 3.675 13.674", "Ga -0.001 1.837 14.319", "Ga -1.593 4.595 14.319", "Ga 3.182 1.838 14.320", "Ga 1.591 4.595 14.319", "N -0.002 1.837 16.267", "N -1.594 4.595 16.267", "N 3.181 1.838 16.268", "N 1.591 4.595 16.267", "Ga 1.590 0.919 16.914", "Ga 4.772 0.919 16.914", "Ga -0.002 3.676 16.907", "Ga 3.181 3.675 16.914", "N 1.590 0.919 18.863", "N 4.772 0.919 18.864", "N -0.002 3.675 18.853", "N 3.181 3.675 18.863", "Ga -0.002 1.843 19.503", "Ga -1.589 4.592 19.503", "Ga 3.181 1.838 19.513", "Ga 1.585 4.592 19.504", "N -0.002 1.847 21.450", "N -1.586 4.589 21.450", "N 3.181 1.838 21.468", "N 1.581 4.589 21.450", "Ga 1.579 0.913 22.090", "Ga 4.782 0.913 22.090", "Ga -0.002 3.675 22.125", "Ga 3.181 3.687 22.090", "N 1.507 0.871 24.020", "N 4.854 0.871 24.020", "N -0.002 3.675 24.101", "N 3.180 3.769 24.020", "Ga -0.002 1.816 24.722", "Ga -1.612 4.604 24.722", "In 3.181 1.837 24.815", "Ga 1.608 4.604 24.722", "N -0.002 1.739 26.676", "N -1.678 4.642 26.676", "N 3.181 1.837 26.949", "N 1.674 4.642 26.676", "Ga 1.552 0.896 27.436", "Ga 4.810 0.896 27.436", "In -0.002 3.674 27.480", "Ga 3.181 3.719 27.436", "N 1.494 0.863 29.384", "N 4.869 0.863 29.384", "N -0.001 3.674 29.625", "N 3.182 3.785 29.384", "Ga -0.001 1.798 30.142", "Ga -1.627 4.613 30.142", "In 3.182 1.837 30.155", "Ga 1.625 4.613 30.143", "N -0.001 1.730 32.087", "N -1.685 4.647 32.087", "N 3.182 1.837 32.310", "N 1.684 4.647 32.087", "Ga 1.559 0.900 32.838", "Ga 4.805 0.900 32.838", "In -0.001 3.675 32.864", "Ga 3.182 3.711 32.838", "N 1.499 0.866 34.784", "N 4.866 0.866 34.784", "N 0.000 3.675 35.015", "N 3.182 3.782 34.784", "Ga 0.000 1.800 35.537", "Ga -1.625 4.613 35.536", "In 3.183 1.838 35.562", "Ga 1.624 4.613 35.536", "N 0.000 1.731 37.482", "N -1.685 4.648 37.482", "N 3.183 1.838 37.712", "N 1.684 4.648 37.482", "Ga 1.559 0.901 38.235", "Ga 4.806 0.901 38.235", "In 0.000 3.676 38.259", "Ga 3.182 3.713 38.235", "N 1.500 0.867 40.180", "N 4.865 0.867 40.180", "N 0.000 3.676 40.410", "N 3.183 3.781 40.180", "Ga 0.000 1.800 40.930", "Ga -1.625 4.614 40.930", "In 3.183 1.839 40.966", "Ga 1.625 4.614 40.930", "N 0.000 1.730 42.874", "N -1.685 4.649 42.874", "N 3.183 1.838 43.121", "N 1.685 4.649 42.874", "Ga 1.553 0.898 43.634", "Ga 4.812 0.898 43.634", "In 0.000 3.676 43.645", "Ga 3.183 3.720 43.634", "N 1.487 0.859 45.581", "N 4.878 0.859 45.581", "N 0.000 3.676 45.788", "N 3.183 3.797 45.581", "Ga 0.000 1.813 46.339", "Ga -1.613 4.607 46.339", "In 3.183 1.838 46.310", "Ga 1.613 4.607 46.339"], "doped": ["N 0.015 1.833 0.715", "N -1.586 4.607 0.715", "N 3.197 1.845 0.848", "N 1.616 4.607 0.715", "Ga 1.594 0.919 1.394", "Ga 4.801 0.919 1.394", "Ga 0.015 3.682 1.338", "Ga 3.197 3.696 1.394", "N 1.599 0.922 3.330", "N 4.796 0.922 3.330", "N 0.015 3.682 3.294", "N 3.198 3.690 3.330", "Ga 0.015 1.850 3.955", "Ga -1.572 4.599 3.955", "Ga 3.198 1.845 3.943", "Ga 1.602 4.599 3.955", "N 0.015 1.848 5.894", "N -1.574 4.600 5.894", "N 3.198 1.845 5.888", "N 1.604 4.600 5.894", "Ga 1.607 0.927 6.522", "Ga 4.788 0.927 6.522", "Ga 0.015 3.683 6.530", "Ga 3.198 3.682 6.522", "N 1.607 0.927 8.464", "N 4.789 0.927 8.464", "N 0.015 3.683 8.468", "N 3.198 3.683 8.464", "Ga 0.015 1.845 9.096", "Ga -1.577 4.602 9.096", "Ga 3.198 1.846 9.097", "Ga 1.607 4.602 9.096", "N 0.015 1.846 11.037", "N -1.576 4.602 11.037", "N 3.198 1.846 11.039", "N 1.607 4.602 11.037", "Ga 1.605 0.926 11.669", "Ga 4.791 0.926 11.669", "Ga 0.015 3.684 11.669", "Ga 3.198 3.685 11.669", "N 1.604 0.926 13.609", "N 4.792 0.926 13.609", "N 0.015 3.684 13.611", "N 3.198 3.687 13.609", "Ga 0.015 1.848 14.246", "Ga -1.575 4.602 14.246", "Ga 3.198 1.846 14.227", "Ga 1.605 4.602 14.246", "N 0.015 1.848 16.190", "N -1.574 4.601 16.190", "N 3.198 1.846 16.159", "N 1.605 4.601 16.190", "Ga 1.618 0.934 16.807", "Ga 4.778 0.934 16.806", "Ga 0.015 3.684 16.835", "Ga 3.198 3.670 16.807", "N 1.630 0.941 18.742", "N 4.766 0.941 18.742", "N 0.015 3.684 18.794", "N 3.198 3.657 18.742", "Ga 0.015 1.800 19.359", "Ga -1.616 4.626 19.359", "Ga 3.198 1.846 19.474", "Ga 1.646 4.626 19.358", "N 0.014 1.779 21.284", "N -1.635 4.636 21.284", "N 3.197 1.846 21.468", "N 1.664 4.636 21.283", "Ga 1.578 0.911 22.091", "Ga 4.816 0.911 22.090", "Ga 0.015 3.684 21.578", "Ga 3.198 3.716 22.091", "N 1.517 0.874 24.065", "N 4.877 0.878 24.065", "Sb 0.022 3.682 23.962", "N 3.201 3.789 24.064", "Ga 0.017 1.595 24.985", "Ga -1.787 4.725 24.982", "In 3.195 1.848 24.866", "Ga 1.829 4.729 24.984", "N 0.015 1.696 26.909", "N -1.706 4.677 26.909", "N 3.197 1.846 27.055", "N 1.737 4.678 26.909", "Ga 1.593 0.919 27.655", "Ga 4.802 0.919 27.655", "In 0.015 3.684 27.562", "Ga 3.198 3.699 27.654", "N 1.522 0.878 29.577", "N 4.874 0.878 29.577", "N 0.015 3.683 29.736", "N 3.198 3.782 29.577", "Ga 0.015 1.819 30.297", "Ga -1.599 4.615 30.296", "In 3.198 1.846 30.362", "Ga 1.630 4.615 30.296", "N 0.015 1.742 32.234", "N -1.666 4.654 32.234", "N 3.198 1.845 32.490", "N 1.697 4.654 32.234", "Ga 1.570 0.906 32.985", "Ga 4.826 0.905 32.985", "In 0.015 3.683 33.014", "Ga 3.198 3.725 32.985", "N 1.511 0.871 34.919", "N 4.885 0.871 34.919", "N 0.015 3.683 35.152", "N 3.198 3.793 34.919", "Ga 0.015 1.807 35.666", "Ga -1.609 4.620 35.666", "In 3.198 1.845 35.681", "Ga 1.640 4.620 35.666", "N 0.015 1.737 37.600", "N -1.670 4.655 37.600", "N 3.198 1.845 37.823", "N 1.700 4.655 37.600", "Ga 1.575 0.908 38.342", "Ga 4.820 0.908 38.342", "In 0.015 3.682 38.365", "Ga 3.198 3.718 38.342", "N 1.515 0.873 40.277", "N 4.880 0.873 40.277", "N 0.015 3.682 40.507", "N 3.198 3.788 40.277", "Ga 0.015 1.806 41.017", "Ga -1.610 4.620 41.017", "In 3.198 1.845 41.052", "Ga 1.639 4.620 41.017", "N 0.015 1.735 42.952", "N -1.671 4.656 42.952", "N 3.198 1.845 43.199", "N 1.701 4.656 42.952", "Ga 1.568 0.904 43.702", "Ga 4.827 0.904 43.702", "In 0.015 3.682 43.708", "Ga 3.198 3.726 43.702", "N 1.500 0.865 45.640", "N 4.894 0.865 45.640", "N 0.015 3.682 45.844", "N 3.197 3.804 45.640", "Ga 0.015 1.820 46.386", "Ga -1.598 4.613 46.386", "In 3.197 1.845 46.351", "Ga 1.627 4.613 46.386"]}, "notes_on_the_results": {"warnings": ["The clean cell has a built-in field, so its band edges are followed to the boundary, and in r²SCAN its offsets change by 0.05 eV for each Å by which that is placed differently.", "The cell's built-in field acts on any carriers that the dopant frees, so its values depend on the layers' thickness.", "In r²SCAN the segregation energy from GaN changes by −0.20 eV at the lower density, so the main value isn't a lone dopant's."]}, "run_times": ["r²SCAN relaxation in our DFT code, 10 runs (144 atoms): 91 to 244 s each on 16 vCPUs (AMD EPYC).", "search of the dopant's sites with the learned potential PET-MAD (144 atoms): 195 s on 16 vCPUs (Intel Xeon).", "r²SCAN single point in our DFT code, 23 runs (144 atoms): 56 to 595 s each on 16 vCPUs (AMD EPYC).", "HSE06 single point in our DFT code, 8 runs (144 atoms): 105 to 294 s each on 32 vCPUs (AMD EPYC).", "r²SCAN relaxation in our DFT code, 4 runs (576 atoms): 253 to 801 s each on 32 vCPUs (AMD EPYC).", "r²SCAN single point in our DFT code, 4 runs (576 atoms): 448 to 1,350 s each on 60 vCPUs (AMD EPYC, Intel Xeon).", "r²SCAN band edges of a bulk crystal in our DFT code, 4 runs (4 to 16 atoms): 6 to 20 s each on 16 vCPUs (AMD EPYC).", "HSE06 band edges of a bulk crystal in our DFT code, 2 runs (4 to 16 atoms): 10 to 43 s each on 16 vCPUs (AMD EPYC)."]}